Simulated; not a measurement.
{"formula": "MgZr(SO4)3", "space_group": "R3c", "property": "relaxed structure and formation energy", "method": {"name": "r²SCAN", "program": "dft", "known_error": "On oxides and halides in our tests, it missed measured formation enthalpies by 0.07 eV per atom and volumes by 1% on average. Its competing phases and elements may have used any of our builds. Put on one zero, their energies agreed within 0.13 meV per atom in nine of ten, but about one magnetic run in fifty ended in another state."}, "notes": ["A learned potential took the relaxation's first steps, and DFT finished it. No distortion of lower symmetry was looked for, except any that an order of spins or orbitals brings, so the crystal may be unstable against one.", "The hull is built from a list of measured and predicted phases of these elements, in the same method. Most of those were relaxed by a learned potential and then loosely by DFT, which in a few left the potential's cell as it was.", "In our tests the cohesive energies of 22 transition metals missed by 0.4 eV per atom on average, and a compound carries its elements' errors in proportion.", "A label such as O1 counts that element's sites, in the structure's order.", "Our list of phases has no other structure of this formula, so none was compared.", "The relaxed crystal is itself among the listed phases, one from the Materials Project.", "The gap in r²SCAN is typically 20 to 30% too narrow, by our tests."], "values": {"formation_energy_eV_per_atom": -2.097, "energy_above_hull_meV_per_atom": 0, "cohesive_energy_eV_per_atom": 5.06, "band_gap_eV": 4.77, "gap_is_direct": true, "least_direct_gap_eV": 4.77, "density_g_per_cm3": 2.7, "volume_Å3_per_atom": 14.61, "magnetic_order": "none", "dimensions_of_bonding": 3, "is_polar": true, "nearest_neighbours_Å": {"S–O": 1.44, "Mg–O": 2.04, "Zr–O": 2.06}, "neighbours": {"Mg": "6 O (3 at 2.04 and 3 at 2.05 Å) [MgO₆ octahedron]", "Zr": "6 O (3 at 2.06 and 3 at 2.09 Å) [ZrO₆ octahedron]", "S": "4 O (1 at 1.44, 1 at 1.45 and 2 at 1.50 Å)", "O1 and O3": "1 S at 1.50 Å and 1 Zr at 2.06 to 2.09 Å (S–O–Zr 152 to 156°)", "O2 and O4": "1 S at 1.44 to 1.45 Å and 1 Mg at 2.04 to 2.05 Å"}, "lowest_mixture_of_other_formulas": [{"formula": "Zr(SO4)2", "space_group": "Pnma", "share_of_atoms": 0.647, "formation_energy_eV_per_atom": -2.044, "structure_is_from": "the Materials Project"}, {"formula": "MgSO4", "space_group": "Cmcm", "share_of_atoms": 0.353, "formation_energy_eV_per_atom": -2.123, "structure_is_from": "the Materials Project"}], "energy_above_that_mixture_meV_per_atom": -25}, "structure": {"cell": {"a": 8.748, "c": 22.494}, "sites": [["Mg", "6a", 0, 0, -0.001], ["Zr", "6a", 0, 0, 0.2116], ["S", "18b", 0.0112, 0.2922, 0.1026], ["O", "18b", 0.0264, 0.2077, 0.7625], ["O", "18b", 0.0325, 0.2071, 0.0507], ["O", "18b", 0.1548, 0.4639, 0.8232], ["O", "18b", 0.1613, 0.4651, 0.1124]], "relaxed_in": "r²SCAN", "before_relaxation": {"source": "a calculated one from the Materials Project", "space_group": "R3c", "cell": {"a": 8.847, "c": 22.713}, "sites": [["Mg", "6a", 0, 0, 0], ["Zr", "6a", 0, 0, 0.2092], ["S", "18b", 0.0066, 0.2934, 0.1026], ["O", "18b", 0.0257, 0.2035, 0.7623], ["O", "18b", 0.0291, 0.2086, 0.0511], ["O", "18b", 0.1546, 0.4567, 0.8229], ["O", "18b", 0.1558, 0.4657, 0.113]]}}, "notes_on_the_results": {"notes": ["Through its 6 O, Mg shares corners with 6 S. Through its 6 O, Zr shares corners with 6 S. Through its 4 O, S shares corners with 2 Mg and 2 Zr.", "The formation energy is relative to hcp Mg, ω-Zr (lower in r²SCAN than its usual form), orthorhombic S₈ and O₂ molecules.", "No moments survive from a start with parallel spins.", "The band gap is direct, at Γ. The conduction bands are as low at the zone-boundary point k = (0, 0.5, 1), to within 0.01 eV. Here k is in the reciprocal axes of the conventional cell."]}, "run_times": {"relaxation_and_ground_state": ["The learned potential PET-MAD, first guess at the structure, which DFT may not use (34 atoms): 21 s on 4 vCPUs (AMD EPYC).", "r²SCAN single point (34 atoms, 25 k-points, spin-polarised): 37 s on 4 vCPUs (AMD EPYC).", "r²SCAN single point (34 atoms, 108 k-points): 18 s on 16 vCPUs (AMD EPYC).", "r²SCAN relaxation (34 atoms, 25 k-points, 6 steps): 18 s on 16 vCPUs (AMD EPYC).", "r²SCAN single point with band energies, 2 runs (34 atoms, 25 k-points): 15 s (bands at 19 k-points) and 22 s (bands at 35 k-points) on 16 vCPUs (AMD EPYC).", "Together these used 23 vCPU-minutes."]}}